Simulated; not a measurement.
{"formula": "C7H7Br2N", "space_group": "P2_1/c", "property": "relaxed structure and formation energy", "method": {"name": "r²SCAN+rVV10", "program": "dft", "known_error": "On molecular and organic crystals with hydrogen in our tests, none with a Hubbard U, it put 14 formation energies 0.1 eV per atom below their measured enthalpies, and made volumes 5% too small, on average. Its competing phases and elements may have used any of our builds. Put on one zero, their energies agreed within 0.13 meV per atom in nine of ten, but about one magnetic run in fifty ended in another state."}, "notes": ["The hull is built from a list of measured and predicted phases of these elements, in the same method. Most of those were relaxed by a learned potential and then loosely by DFT, which in a few left the potential's cell as it was.", "The formation energy leaves out zero-point energy, which matters with so much hydrogen.", "The cohesive energy is relative to free atoms, and not to free molecules.", "An organic compound can lie far above the hull and still keep, since its bonds change only over high barriers.", "The groups are judged by their atoms' distances, and leave out bonds to metals.", "A label such as C1 counts that element's sites, in the structure's order.", "The formation energy is relative to graphite, H₂ molecules, N₂ molecules and solid Br₂.", "Our list of phases has no other structure of this formula, so none was compared.", "In a crystal of molecules, the gap in r²SCAN+rVV10 was typically 35 to 45% narrower than by G₀W₀ in our tests."], "structure": {"cell": {"a": 9.229, "b": 12.612, "c": 7.254, "beta": 110.53}, "sites": [["C", "4e", 0.0482, 0.1468, 0.3421], ["C", "4e", 0.0606, 0.6823, 0.6436], ["C", "4e", 0.074, 0.7076, 0.1476], ["C", "4e", 0.1789, 0.1982, 0.3352], ["C", "4e", 0.1823, 0.1912, 0.8386], ["C", "4e", 0.1878, 0.615, 0.6276], ["C", "4e", 0.3208, 0.1333, 0.8322], ["H", "4e", 0.0412, 0.0608, 0.3385], ["H", "4e", 0.1469, 0.5391, 0.5565], ["H", "4e", 0.1778, 0.6709, 0.1394], ["H", "4e", 0.2595, 0.6559, 0.5593], ["H", "4e", 0.2773, 0.1539, 0.3276], ["H", "4e", 0.2978, 0.0498, 0.7971], ["H", "4e", 0.3756, 0.1709, 0.7388], ["N", "4e", 0.0652, 0.1321, 0.8494], ["Br", "4e", 0.3348, 0.5775, 0.8937], ["Br", "4e", 0.484, 0.1351, 0.0983]], "relaxed_in": "r²SCAN+rVV10", "before_relaxation": {"source": "a measured one from the Crystallography Open Database", "space_group": "P2_1/c", "cell": {"a": 9.295, "b": 12.98, "c": 7.529, "beta": 110.75}, "sites": [["C", "4e", 0.0438, 0.1552, 0.3464], ["C", "4e", 0.062, 0.6781, 0.6446], ["C", "4e", 0.077, 0.7156, 0.1479], ["C", "4e", 0.1751, 0.2037, 0.3423], ["C", "4e", 0.181, 0.1899, 0.8462], ["C", "4e", 0.1883, 0.6099, 0.6354], ["C", "4e", 0.3218, 0.135, 0.8439], ["H", "4e", 0.0369, 0.0838, 0.3454], ["H", "4e", 0.1448, 0.5468, 0.569], ["H", "4e", 0.1671, 0.6852, 0.1464], ["H", "4e", 0.244, 0.6441, 0.565], ["H", "4e", 0.258, 0.1653, 0.3371], ["H", "4e", 0.2957, 0.0646, 0.8015], ["H", "4e", 0.361, 0.1688, 0.7555], ["N", "4e", 0.0656, 0.1307, 0.8525], ["Br", "4e", 0.33, 0.5768, 0.8911], ["Br", "4e", 0.4797, 0.1349, 0.0969]]}}, "values": {"formation_energy_eV_per_atom": -0.04, "energy_above_hull_meV_per_atom": 240, "cohesive_energy_eV_per_atom": 4.63, "band_gap_eV": 3.56, "gap_is_direct": false, "least_direct_gap_eV": 3.61, "density_g_per_cm3": 2.23, "volume_Å3_per_atom": 11.63, "magnetic_order": "none", "covalent_groups_of_non_metals_per_formula_unit": {"C7H7Br2N": 1}, "dimensions_of_bonding": 0, "is_polar": false, "nearest_neighbours_Å": {"C–H": 1.08, "C–N": 1.34, "C–Br": 1.99}, "neighbours": {"C1, C3 and C4": "1 H at 1.08 to 1.09 Å and 2 C at 1.39 to 1.40 Å (C–C–C 119°)", "C2 and C5": "1 N at 1.34 Å and 2 C at 1.39 to 1.49 Å", "C6 and C7": "2 H at 1.09 Å (112° apart), 1 C at 1.49 Å and 1 Br at 1.99 Å (C–C–Br 109 to 110°)", "H1, H2, H3, H4, H5, H6 and H7": "1 C at 1.08 to 1.09 Å", "N": "2 C at 1.34 Å (118° apart)", "Br1 and Br2": "1 C at 1.99 Å"}, "lowest_mixture_of_other_formulas": [{"formula": "C", "share_of_atoms": 0.382}, {"formula": "NH4Br", "space_group": "P-43m", "share_of_atoms": 0.353, "formation_energy_eV_per_atom": -0.6, "structure_is_from": "the Materials Project"}, {"formula": "CH4", "space_group": "I-43m", "share_of_atoms": 0.147, "formation_energy_eV_per_atom": -0.258, "structure_is_from": "the Materials Project"}, {"formula": "HBr", "space_group": "Cmc2_1", "share_of_atoms": 0.118, "formation_energy_eV_per_atom": -0.264, "structure_is_from": "the Materials Project"}], "energy_above_that_mixture_meV_per_atom": 240}, "measured": ["Measured at an unlisted temperature: a = 9.295 Å, b = 12.980 Å, c = 7.529 Å and β = 110.75° (Cuzan et al., Acta Crystallographica E, 2014; COD 2239120). The relaxed volume is 6.9% smaller. In the measured cell, the relaxed fractional coordinates put every atom but H within 0.13 Å of its measured place, and every H within 0.31 Å. A measured place of H is often rough, above all where it was found with X-rays, which hardly see H and put it too near the atom that it is bonded to."], "notes_on_the_results": {"notes": ["DFT reaches this structure both by itself and after a learned potential has taken the relaxation's first steps. No distortion of lower symmetry was looked for, except any that an order of spins or orbitals brings, so the crystal may be unstable against one.", "Its volume ends 7% smaller than in the measured structure from which it began. The calculation leaves out thermal and zero-point expansion.", "The strongest bonds, judged by their lengths, form separate C₇H₇NBr₂ groups, and the shortest contact between those is H–N at 2.59 Å. Between atoms other than H it is C–C at 3.34 Å.", "No moments survive from a start with parallel spins.", "The band gap is indirect, from a point near k = (0.48, 0, −0.41) to a point near k = (0.54, 0, −0.26). At their nearest, the two edges' k-points lie 0.16 Å⁻¹ apart. The least direct gap lies at a point near k = (0.53, 0, −0.3). Here k is in the reciprocal axes of the conventional cell."]}, "run_times": {"relaxation_and_ground_state": ["The learned potential PET-MAD, first guess at the structure, which DFT may not use (68 atoms): 42 s on 4 vCPUs (AMD EPYC).", "r²SCAN+rVV10 single point, 2 runs (68 atoms, 12 k-points, spin-polarised): 10 to 11 s each on 16 vCPUs (AMD EPYC).", "r²SCAN+rVV10 relaxation, 4 runs (68 atoms): from 18 s (48 k-points, 2 steps) to 36 s (8 k-points, 9 steps) on 16 vCPUs, summing to 97 s.", "r²SCAN+rVV10 single point with band energies, 3 runs (68 atoms, 12 k-points): from 15 s (bands at 63 k-points) to 19 s (bands at 47 k-points) on 16 vCPUs (AMD EPYC), summing to 53 s.", "Together these used 48 vCPU-minutes."]}}